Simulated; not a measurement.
{"film": "amorphous Ta₂O₅", "guest": "Pt", "charge": "+2", "method": "Plane-wave PAW DFT in our DFT code, at Γ, in fixed periodic cells with one added atom of the guest. Many starts were proposed by a learned potential, and r²SCAN found every structure here, with a cutoff of 330 eV, coarse grids and a held total spin. Energies are single points at those structures, with a free spin and the program's search for lower electronic states, in r²SCAN, r²SCAN+rVV10 and PBEsol at 570 eV, and in HSE06 and DD-PBE0 at 510 eV. (The cutoffs are smooth, and the program's warnings quote their upper ends, 10% higher.) Another method may prefer another site, spin or path than r²SCAN's. DD-PBE0 is PBE0 with 1/ε∞ of exact exchange, here 0.23. A full shell with a wide gap was tested for a magnetic state only in r²SCAN. There is no spin–orbit coupling, and no thermal or zero-point term. A cell's highest filled and lowest empty Kohn–Sham levels are given where they lie at the guest, shifted for its images, which can put them outside the gap.", "cells": "The film is modelled by 6 periodic cells, with no surface, which were chosen from 8 for a low energy and a wide gap. First the learned potential PET-MAD-S 1.6 quenched them from the melt at a median rate of about 70 K/ps, with springs to keep hot anions from pairing. r²SCAN, in an earlier build of our DFT code, then aged each by keeping whichever of over 100 local disturbances lowered it, and r²SCAN+rVV10 relaxed it to zero stress. This record uses 3 of them.", "check_against_measurements": "This film and charge haven't been checked. In the method's main check, which it missed, singly charged ions' barriers in SiO₂ and As₂Se₃ were about a quarter too low. Six looser comparisons were from 56% too low to 31% too high, and four disputed or doubtful measurements were missed by factors of 2 to 9.", "known_errors": "Cells' barriers scatter by a median 21% of their mean. A missed chain leaves a barrier too high, and a missed site too low. Searched twice as hard from another seed, 11 barriers under 2.8 eV moved by a mean of 7% (37% at worst). Higher ones are usually too high: 11 moved by a mean of 12% (39% at worst), mostly downwards. The RPA, at r²SCAN's structures, differed from 113 full shells' barriers by a mean of 4%, and VASP's r²SCAN from 14 barriers by 1%. In cells four times as large, 9 barriers at charge +1 moved by a mean of 1.4%, and 3 other saddles weren't found again. Real films have rarer and deeper traps, and other defects, than a few small cells do.", "film_alone": {"atoms_in_a_cell": {"O": 75, "Ta": 30}, "density_g_per_cm3": 7.82, "r²SCAN_permittivity_at_Γ_as_a_median_of_three_cells": {"static": 22.33, "optical": 4.35}, "gap_at_Γ_eV": {"r²SCAN": 3.74, "r²SCAN+rVV10": 3.73, "PBEsol": 3.27, "HSE06": 4.81, "DD-PBE0": 5.39}}, "definitions": "A cell's barrier is the highest top on the lowest chain of hops found that takes the guest from its lowest site to a site at least 10 Å away, and counts from the lowest site. The search, in r²SCAN, pulled the guest from the low sites in many directions, ran elastic bands between some of them, converged the saddles that mattered, and relaxed to both sides of each. The other methods were run only at the first site and r²SCAN's one or two highest tops, so they can miss their own highest. It's that atom's own barrier, with no field and no other defect. The charge is the whole cell's, and the barrier has no correction for its images. The film's strain energy is that of its atoms as they stand, with the guest taken away, over the untouched film. Its lasting change compares the last site with the first, each emptied and relaxed. Two of the film's atoms count as bonded up to 0.33 Å over their covalent radii's sum, unless both are Si, Ge, B or P and they share two or more N, O or C neighbours. A bond is listed as broken or made only if their distance also changes by over 0.5 Å, and a metal's contacts with metals, Si or Ge aren't listed.", "this_charge's_mean_energy_over_the_stablest_at_mid-gap_eV": {"r²SCAN": 0.0, "HSE06": 0.0}, "mean_barrier_eV": {"r²SCAN": 2.5, "r²SCAN+rVV10": 2.5, "PBEsol": 2.41, "HSE06": 2.51, "DD-PBE0": 2.51}, "methods_spread_percent_of_r²SCAN's": 4, "methods_agree_on_the_cells'_order": true, "rates": {"about": "log₁₀ of the rate a second of such a move, from each method's mean barrier, with an assumed prefactor of 10¹³ a second, no field, and the film and the charge unchanged. An error of 0.2 eV is 1.5 powers of ten at 400 °C.", "100 °C": {"r²SCAN": -20.8, "r²SCAN+rVV10": -20.8, "PBEsol": -19.5, "HSE06": -20.9, "DD-PBE0": -20.9, "r²SCAN's_slowest_and_fastest_cells": [-22.1, -18.5]}, "400 °C": {"r²SCAN": -5.7, "r²SCAN+rVV10": -5.7, "PBEsol": -5.0, "HSE06": -5.8, "DD-PBE0": -5.8, "r²SCAN's_slowest_and_fastest_cells": [-6.5, -4.5]}}, "by_cell": {"cell 1": {"search": "433 pulls and 15 bands met 189 sites and 43 converged saddles, in 12,538 force calls, of which the last 3,986 gained little or nothing.", "barrier_eV": {"r²SCAN": 2.33, "r²SCAN+rVV10": 2.32, "PBEsol": 2.21, "HSE06": 2.37, "DD-PBE0": 2.37}, "r²SCAN": {"lowest_site": {"film's_bonds_changed": "none", "neighbours_Å": "O 1.94, O 2.04, O 2.04, O 2.08", "guest's_Bader_charge_e": 0.92, "cell's_moment_μB": 0, "highest_filled_level": {"over_the_film's_valence_edge_eV": 0.74, "share_on_the_guest": 0.58}, "film's_strain_energy_eV": 2.55, "atoms_within_3.6_Å_of_the_guest_xyz": "O 0.73 1.45 1.06; O -0.45 -1.54 -1.25; O -0.40 1.57 -1.24; O 0.35 -0.89 1.85; O -1.84 0.58 2.18; Ta -1.65 -1.33 2.03; O 2.20 -1.99 -0.18; O 2.22 1.61 -1.37; Ta 1.39 -2.06 -1.85; Ta 1.17 2.89 -0.33; Ta 1.34 0.70 2.78; O -2.47 -0.01 -2.08; O -1.12 -3.08 1.28; O 2.08 -0.68 -2.81; Ta -2.09 1.92 -2.16"}, "highest_top": {"distance_from_the_lowest_site_Å": 6.7, "film's_bonds_changed_since_then": "none", "neighbours_Å": "O 2.00, O 2.02, O 2.03, O 2.23", "guest's_Bader_charge_e": 0.92, "cell's_moment_μB": 0, "highest_filled_level": {"over_the_film's_valence_edge_eV": 0.39, "share_on_the_guest": 0.59}, "lowest_empty_level": {"over_the_film's_valence_edge_eV": 2.66, "share_on_the_guest": 0.44}, "film's_strain_energy_eV": 3.2, "atoms_within_3.6_Å_of_the_guest_xyz": "O 0.08 0.23 1.99; O 0.41 0.39 -1.94; O -1.00 1.76 0.11; O 0.25 -2.21 -0.16; O -1.98 -1.24 -1.41; Ta -0.18 2.19 1.74; Ta -1.40 0.15 -2.69; O 2.97 0.80 0.32; Ta -1.66 -2.62 -0.17; O -1.32 -2.05 1.96; Ta 0.30 -1.41 3.11; O 2.80 -2.15 0.03; O 1.66 2.80 1.47"}, "hops": [{"top_eV": 1.94, "top_is": "the highest point of a pull or a band, as no saddle converged", "neighbours_at_the_top_Å": "O 1.94, O 1.96, O 2.06", "next_site_eV": 0.83, "neighbours_there_Å": "O 2.00, O 2.03, O 2.10, O 2.12", "guest_moves_Å": 3.1, "film's_largest_move_Å": 1.1, "lesser_sites_passed": 2}, {"top_eV": 2.31, "neighbours_at_the_top_Å": "O 1.95, O 1.98, O 2.16, O 2.57", "next_site_eV": 1.43, "neighbours_there_Å": "O 1.96, O 2.04, O 2.07, O 2.07", "guest_moves_Å": 2.0, "film's_largest_move_Å": 1.1, "lesser_sites_passed": 2}, {"top_eV": 2.33, "top_is": "the highest point of a pull or a band, as no saddle converged", "neighbours_at_the_top_Å": "O 2.00, O 2.02, O 2.03, O 2.23", "next_site_eV": 0.9, "neighbours_there_Å": "O 1.97, O 2.03, O 2.04, O 2.14", "guest_moves_Å": 3.0, "film's_largest_move_Å": 0.8, "lesser_sites_passed": 4}, {"top_eV": 2.04, "neighbours_at_the_top_Å": "O 2.02, O 2.11, O 2.14, O 2.16", "next_site_eV": 0.6, "neighbours_there_Å": "O 2.00, O 2.03, O 2.04, O 2.10", "guest_moves_Å": 1.4, "film's_largest_move_Å": 0.6}, {"top_eV": 1.89, "neighbours_at_the_top_Å": "O 2.03, O 2.06, O 2.08, O 2.30, O 2.47", "next_site_eV": 0.47, "neighbours_there_Å": "O 2.01, O 2.01, O 2.02, O 2.09", "guest_moves_Å": 2.5, "film's_largest_move_Å": 0.4, "lesser_sites_passed": 3}, {"top_eV": 1.55, "top_is": "the highest point of a pull or a band, as no saddle converged", "neighbours_at_the_top_Å": "O 1.99, O 2.01, O 2.05, O 2.37, O 2.56", "next_site_eV": 0.7, "neighbours_there_Å": "O 1.97, O 2.02, O 2.04, O 2.06", "guest_moves_Å": 1.3, "film's_largest_move_Å": 0.5}], "film's_bonds_changed_at_the_end": "none", "lasting_change_in_the_film_eV": 0.0}}, "cell 2": {"search": "11 paths that a learned potential proposed, 231 pulls and 16 bands met 182 sites and 45 converged saddles, in 10,102 force calls, of which the last 4,033 gained little or nothing.", "barrier_eV": {"r²SCAN": 2.57, "r²SCAN+rVV10": 2.57, "PBEsol": 2.3, "HSE06": 2.51, "DD-PBE0": 2.52}, "r²SCAN": {"lowest_site": {"film's_bonds_changed": "none", "neighbours_Å": "O 2.00, O 2.05, O 2.09, O 2.12", "guest's_Bader_charge_e": 0.97, "cell's_moment_μB": 0, "highest_filled_level": {"over_the_film's_valence_edge_eV": 0.41, "share_on_the_guest": 0.6}, "lowest_empty_level": {"over_the_film's_valence_edge_eV": 2.85, "share_on_the_guest": 0.37}, "film's_strain_energy_eV": 2.38, "atoms_within_3.6_Å_of_the_guest_xyz": "O 0.65 -1.23 -1.44; O 1.82 -0.29 0.90; O -0.54 1.49 1.37; O -1.82 -0.33 -1.04; Ta 1.43 -2.00 1.67; O -0.52 -2.48 1.68; Ta -1.11 -1.86 -2.43; O -0.03 3.21 -0.82; O 0.49 -0.90 3.30; O 1.28 -3.31 0.24"}, "highest_top": {"distance_from_the_lowest_site_Å": 5.3, "film's_bonds_changed_since_then": {"broken": {"Ta–O": 1}}, "neighbours_Å": "O 1.98, O 2.04, O 2.14, O 2.23", "guest's_Bader_charge_e": 0.89, "cell's_moment_μB": 0, "highest_filled_level": {"over_the_film's_valence_edge_eV": 0.47, "share_on_the_guest": 0.58}, "lowest_empty_level": {"over_the_film's_valence_edge_eV": 1.97, "share_on_the_guest": 0.5}, "film's_strain_energy_eV": 2.34, "atoms_within_3.6_Å_of_the_guest_xyz": "O 1.82 0.56 0.54; O -0.59 1.29 1.46; O -1.51 -0.08 -1.51; O 0.34 -2.18 -0.36; Ta -0.68 -1.75 -1.88; O 0.94 -1.00 -2.57; Ta 1.23 1.55 2.30; O -2.84 -0.16 1.31; Ta -2.53 1.82 1.02; O 1.88 -0.23 2.82; Ta 3.05 -0.87 1.24; O 3.02 -1.46 -0.68; O 1.70 2.98 0.95"}, "hops": [{"top_eV": 2.31, "neighbours_at_the_top_Å": "O 2.00, O 2.02, O 2.03, O 2.49, O 2.50", "next_site_eV": 0.9, "neighbours_there_Å": "O 1.96, O 2.01, O 2.06, O 2.12", "guest_moves_Å": 2.7, "film's_largest_move_Å": 0.5, "lesser_sites_passed": 7}, {"top_eV": 2.03, "neighbours_at_the_top_Å": "O 1.96, O 2.02, O 2.09, O 2.43", "next_site_eV": 0.51, "neighbours_there_Å": "O 1.93, O 2.05, O 2.06, O 2.16", "guest_moves_Å": 1.7, "film's_largest_move_Å": 1.0, "lesser_sites_passed": 1}, {"top_eV": 2.57, "neighbours_at_the_top_Å": "O 1.98, O 2.04, O 2.14, O 2.23", "next_site_eV": 0.69, "neighbours_there_Å": "O 2.00, O 2.04, O 2.06, O 2.11", "guest_moves_Å": 2.4, "film's_largest_move_Å": 0.7, "lesser_sites_passed": 2}, {"top_eV": 2.33, "neighbours_at_the_top_Å": "O 1.95, O 2.03, O 2.36, O 2.47", "next_site_eV": 0.53, "neighbours_there_Å": "O 2.00, O 2.02, O 2.03, O 2.07", "guest_moves_Å": 1.8, "film's_largest_move_Å": 0.4}, {"top_eV": 2.09, "neighbours_at_the_top_Å": "O 2.02, O 2.03, O 2.04, O 2.31, O 2.50", "next_site_eV": 0.81, "neighbours_there_Å": "O 2.01, O 2.03, O 2.03, O 2.06", "guest_moves_Å": 2.3, "film's_largest_move_Å": 0.4, "lesser_sites_passed": 2}, {"top_eV": 2.55, "neighbours_at_the_top_Å": "O 2.01, O 2.03, O 2.12, O 2.34, O 2.41", "next_site_eV": 1.61, "neighbours_there_Å": "O 1.99, O 2.07, O 2.09, O 2.16, Ta 2.58", "guest_moves_Å": 3.6, "film's_largest_move_Å": 0.8, "lesser_sites_passed": 4}], "film's_bonds_changed_at_the_end": {"broken": {"Ta–O": 1}, "made": {"Ta–O": 2}}, "lasting_change_in_the_film_eV": 0.21}}, "cell 3": {"search": "14 paths that a learned potential proposed, 252 pulls and 20 bands met 195 sites and 66 converged saddles, in 11,542 force calls, of which the last 4,301 gained little or nothing.", "barrier_eV": {"r²SCAN": 2.6, "r²SCAN+rVV10": 2.62, "PBEsol": 2.7, "HSE06": 2.65, "DD-PBE0": 2.63}, "r²SCAN": {"lowest_site": {"film's_bonds_changed": {"made": {"Ta–O": 1}}, "neighbours_Å": "O 1.97, O 1.99, O 2.02, O 2.05", "guest's_Bader_charge_e": 0.88, "cell's_moment_μB": 0, "highest_filled_level": {"over_the_film's_valence_edge_eV": 0.7, "share_on_the_guest": 0.51}, "film's_strain_energy_eV": 2.69, "atoms_within_3.6_Å_of_the_guest_xyz": "O 0.76 0.01 -1.82; O -1.62 0.27 -1.11; O 1.61 -0.36 1.17; O -1.03 -0.30 1.75; Ta -2.56 0.54 0.82; Ta 0.47 -1.68 2.17; O -0.41 -2.85 1.03; Ta -0.91 -0.21 -2.96; O -0.05 3.03 1.00; O 1.15 -2.83 -1.38; O -1.22 -2.24 -2.33; O -3.36 -1.17 0.39"}, "highest_top": {"distance_from_the_lowest_site_Å": 2.9, "film's_bonds_changed_since_then": {"broken": {"Ta–O": 2}}, "neighbours_Å": "O 1.94, O 1.95, O 2.39, O 2.45, O 2.58", "guest's_Bader_charge_e": 0.88, "cell's_moment_μB": 0, "highest_filled_level": {"over_the_film's_valence_edge_eV": 0.76, "share_on_the_guest": 0.55}, "lowest_empty_level": {"over_the_film's_valence_edge_eV": 1.91, "share_on_the_guest": 0.56}, "film's_strain_energy_eV": 2.11, "atoms_within_3.6_Å_of_the_guest_xyz": "O -1.13 -1.35 -0.82; O -1.52 1.22 0.07; O 1.51 -1.25 -1.38; O 1.63 -1.52 1.02; O 0.04 2.01 -1.63; Ta 0.65 -2.77 -0.56; O 2.59 1.16 -0.65; Ta 2.95 -0.59 -0.04; Ta -2.53 -0.72 -1.98; O 1.14 1.62 2.71; Ta -3.20 0.71 1.11; Ta -1.73 2.72 -1.29; O 0.00 -3.31 1.15; Ta 1.80 2.60 -1.61; O -2.08 1.38 2.58"}, "hops": [{"top_eV": 2.29, "neighbours_at_the_top_Å": "O 1.96, O 2.07, O 2.13, O 2.39, O 2.51", "next_site_eV": 0.94, "neighbours_there_Å": "O 1.96, O 1.99, O 2.03, O 2.06", "guest_moves_Å": 2.2, "film's_largest_move_Å": 0.5, "lesser_sites_passed": 4}, {"top_eV": 2.6, "neighbours_at_the_top_Å": "O 1.94, O 1.95, O 2.39, O 2.45, O 2.58", "next_site_eV": 0.71, "neighbours_there_Å": "O 1.99, O 2.05, O 2.05, O 2.28", "guest_moves_Å": 1.8, "film's_largest_move_Å": 0.8}, {"top_eV": 2.5, "neighbours_at_the_top_Å": "O 1.97, O 2.02, O 2.13, O 2.33", "next_site_eV": 1.46, "neighbours_there_Å": "O 1.98, O 2.02, O 2.09, O 2.12", "guest_moves_Å": 2.7, "film's_largest_move_Å": 0.8, "lesser_sites_passed": 5}, {"top_eV": 2.58, "neighbours_at_the_top_Å": "O 1.99, O 2.02, O 2.08, O 2.25", "next_site_eV": 1.4, "neighbours_there_Å": "O 2.03, O 2.03, O 2.04, O 2.05", "guest_moves_Å": 2.5, "film's_largest_move_Å": 0.9, "lesser_sites_passed": 1}, {"top_eV": 2.46, "neighbours_at_the_top_Å": "O 1.97, O 2.01, O 2.07, O 2.45, O 2.58", "next_site_eV": 1.46, "neighbours_there_Å": "O 1.97, O 1.99, O 2.03, O 2.04", "guest_moves_Å": 2.7, "film's_largest_move_Å": 0.4, "lesser_sites_passed": 8}, {"top_eV": 2.41, "neighbours_at_the_top_Å": "O 2.00, O 2.02, O 2.09, O 2.28, O 2.37", "next_site_eV": 1.71, "neighbours_there_Å": "O 2.00, O 2.01, O 2.07, O 2.09", "guest_moves_Å": 3.7, "film's_largest_move_Å": 0.8, "lesser_sites_passed": 6}], "film's_bonds_changed_at_the_end": {"broken": {"Ta–O": 2}, "made": {"Ta–O": 1}}, "lasting_change_in_the_film_eV": 0.0}}}, "doubts": ["Some of these results are doubtful; see the notes after them."], "notes_on_the_results": {"doubts": ["The highest top in cell 1 is the highest point of a pull or a band, as no saddle converged, so it's rough, and more often too high than too low."]}, "run_times": ["further relaxations at one charge, in r²SCAN at the searches' cutoff, in our DFT code, 3 runs (106 atoms): 85 to 94 s each on one H100.", "a stretch of the search for hops, in r²SCAN at the searches' cutoff, in our DFT code, 5 runs (106 atoms): 536 to 1,531 s each on one H100.", "single points in r²SCAN, with the search for lower states, in our DFT code, 10 runs (105 to 106 atoms): 146 to 2,563 s each on 8 vCPUs (AMD EPYC 9755).", "single points in r²SCAN, then r²SCAN+rVV10, then PBEsol, with the search for lower states, in our DFT code, 9 runs (106 atoms): 363 to 887 s each on 8 vCPUs (AMD EPYC 9755).", "single points in HSE06, then DD-PBE0, with the search for lower states, in our DFT code, 9 runs (106 atoms): 41 to 64 s each on one H100.", "relaxations of the film with the guest taken out, in r²SCAN at the searches' cutoff, in our DFT code, 3 runs (105 atoms): 217 to 439 s each on 4 vCPUs (AMD EPYC 9755).", "searches for saddles and their ends with a learned potential, and not DFT, 4 runs (106 atoms): 281 to 567 s each on one shared H100.", "saddles from proposed paths, in r²SCAN at the searches' cutoff, in our DFT code, 2 runs (106 atoms): 170 to 242 s each on one H100.", "bands that could complete a lower chain, in r²SCAN at the searches' cutoff, in our DFT code, 2 runs (106 atoms): 49 to 71 s each on one H100."]}